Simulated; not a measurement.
{"material": "amorphous LuYO₃ on 4H-SiC", "family": "amorphous insulators on GaN and silicon carbide", "design": {"channel": "4H-SiC", "host": "Y", "guest": "Lu", "share": 0.5, "nitrogen": 0}, "what": "one cell of amorphous LuYO₃", "formula": "Lu20Y20O60", "method": "Quenched from the melt with the learned potential PET-MAD, which also gave the vibrations, and relaxed with its cell in r²SCAN (our DFT code). The gap with vibrations is from one snapshot, so its difference from the gap at rest is noisy. A gap is at Γ. It passes over one filled level for every 20 anions, and up to as many empty ones that are spread over fewer than ten atoms. The optical permittivity is from r²SCAN in VASP.", "check_against_measurements": {"summary": "Barriers for holes were compared with 18 photoemission values from three groups, mostly of simple oxides on GaN. A change of insulator within one group's values was 0.63 eV off, against 1.03 eV for predicting no change, but among the metal oxides alone it was hardly better than predicting no change. Barriers for electrons failed the same check (1.6 eV off, no better than no change), and oxynitrides, the interface's own dipole and the other properties are unchecked.", "properties": {"barrier for holes": {"bar": "missed, with an error in a change of 0.63 eV, where 0.5 was allowed and predicting no change gives 1.03", "least_change_taken_as_resolved": "0.65 eV"}}, "failed": {"barrier for electrons": "an error in a change of 1.63 eV, against a bar of 0.50 and 1.60 for predicting no change"}}, "known_limit": "Against 12 measured cases on GaN and SiC, ten of this method's conduction edges were within about 0.8 eV, as often high as low. MgO's was about 3 eV too low, and that of an oxide of Al and Ti 1.5 eV too high. So a change in the barrier for electrons between insulators was no better than predicting none.", "caveats": ["By our own rule, a cell is partly crystallised if its cations' strongest Bragg peak is over half a perfect crystal's. Glassy ones have 0.15 to 0.4 of it, and some lie between.", "The hybrid's gaps of these glasses can miss those of real films by about 2 eV either way. Silica's is 9.9 eV against a measured 8.9 (Afanas'ev and Stesmans, 2000), and MgO's barriers on GaN are 2.3 eV for holes and 0.1 for electrons, against a measured 1.2 and 2.8 (Supardan and colleagues, 2019)."], "quench_ps": 13.8, "partly_crystallised": false, "density_g_cm3": 6.993, "optical_permittivity_zz": 3.663, "gap_ev": {"r2scan": 3.638, "hse06": 4.81, "dielectric_dependent_pbe0": 5.752, "dielectric_dependent_pbe0_with_vibrations": 5.557}, "cations": {"Lu": {"anions_around": 5.85, "median_bond_angstrom": 2.216}, "Y": {"anions_around": 6.0, "median_bond_angstrom": 2.269}}, "largest_force_left_ev_angstrom": 0.05, "structure_from_learned_potential": {"lattice_angstrom": [[11.399, 0.0, 0.0], [0.0, 11.399, 0.0], [0.0, 0.0, 11.399]], "sites_fractional": [["O", 0.9172, 0.7296, 0.4571], ["Lu", 0.0373, 0.099, 0.2322], ["Lu", 0.363, 0.2299, 0.2408], ["Lu", 0.7687, 0.1219, 0.8374], ["O", 0.3457, 0.5619, 0.3531], ["O", 0.9387, 0.0355, 0.8848], ["O", 0.2217, 0.9649, 0.5032], ["Lu", 0.6594, 0.8883, 0.6124], ["Lu", 0.9872, 0.6478, 0.9742], ["Y", 0.9394, 0.3971, 0.8143], ["O", 0.2578, 0.6228, 0.1105], ["O", 0.1305, 0.7427, 0.618], ["Lu", 0.0618, 0.8733, 0.4878], ["Y", 0.6002, 0.152, 0.4422], ["O", 0.8508, 0.4822, 0.5842], ["O", 0.6214, 0.7902, 0.4495], ["O", 0.0535, 0.801, 0.8772], ["O", 0.2231, 0.9827, 0.811], ["Lu", 0.9727, 0.916, 0.0331], ["O", 0.394, 0.8434, 0.2908], ["Y", 0.9132, 0.4177, 0.1365], ["Lu", 0.711, 0.7243, 0.0886], ["O", 0.1338, 0.9778, 0.1037], ["O", 0.4305, 0.432, 0.9475], ["O", 0.8697, 0.2332, 0.72], ["Y", 0.9013, 0.1255, 0.5444], ["O", 0.5516, 0.7903, 0.728], ["Y", 0.6987, 0.3577, 0.6471], ["O", 0.0341, 0.7572, 0.1247], ["Lu", 0.5572, 0.8848, 0.8916], ["O", 0.6539, 0.0531, 0.2772], ["O", 0.6278, 0.8904, 0.0666], ["Y", 0.7552, 0.1701, 0.1652], ["O", 0.5216, 0.0237, 0.5873], ["O", 0.4571, 0.0375, 0.8579], ["O", 0.7491, 0.0157, 0.5003], ["O", 0.5318, 0.3174, 0.309], ["Lu", 0.2324, 0.639, 0.4849], ["O", 0.0346, 0.4904, 0.2692], ["O", 0.418, 0.1165, 0.1074], ["O", 0.6951, 0.1689, 0.9934], ["Y", 0.6075, 0.3386, 0.9476], ["Y", 0.1948, 0.3696, 0.5997], ["O", 0.2643, 0.3547, 0.1367], ["Y", 0.9364, 0.3915, 0.4275], ["O", 0.5965, 0.6769, 0.9349], ["Lu", 0.9492, 0.6694, 0.2748], ["O", 0.9921, 0.9798, 0.6444], ["O", 0.6143, 0.2353, 0.7803], ["Lu", 0.8998, 0.877, 0.7797], ["O", 0.8357, 0.7727, 0.9407], ["O", 0.7446, 0.4314, 0.8474], ["Y", 0.3982, 0.9212, 0.4725], ["O", 0.776, 0.2659, 0.4793], ["O", 0.2017, 0.1442, 0.2808], ["O", 0.8089, 0.5131, 0.3347], ["O", 0.3731, 0.8604, 0.037], ["O", 0.9717, 0.0074, 0.3853], ["O", 0.4176, 0.0942, 0.3793], ["Lu", 0.4568, 0.1496, 0.7083], ["O", 0.0874, 0.5085, 0.5173], ["O", 0.5618, 0.6183, 0.1785], ["O", 0.9232, 0.2513, 0.2379], ["O", 0.858, 0.5937, 0.1005], ["O", 0.6258, 0.5473, 0.6584], ["Lu", 0.4879, 0.6876, 0.345], ["Y", 0.1156, 0.1267, 0.7719], ["Y", 0.4228, 0.6207, 0.0039], ["Y", 0.2222, 0.8066, 0.173], ["O", 0.8042, 0.7485, 0.6634], ["Lu", 0.6431, 0.4634, 0.2562], ["Y", 0.454, 0.6338, 0.6843], ["O", 0.2754, 0.1908, 0.6493], ["Lu", 0.7944, 0.9342, 0.33], ["O", 0.1183, 0.3485, 0.7718], ["Lu", 0.3044, 0.0357, 0.9769], ["O", 0.9346, 0.5857, 0.8013], ["O", 0.7203, 0.3646, 0.1176], ["Lu", 0.2178, 0.4938, 0.2378], ["Y", 0.734, 0.629, 0.49], ["O", 0.0304, 0.4435, 0.9849], ["Lu", 0.2274, 0.1467, 0.4601], ["O", 0.1399, 0.7454, 0.3506], ["O", 0.3375, 0.6679, 0.8349], ["O", 0.057, 0.2423, 0.5086], ["O", 0.2864, 0.3271, 0.4145], ["O", 0.7927, 0.7724, 0.2502], ["O", 0.5301, 0.2857, 0.568], ["Y", 0.7297, 0.6282, 0.8051], ["O", 0.58, 0.5403, 0.4185], ["O", 0.3872, 0.7341, 0.5296], ["O", 0.8761, 0.014, 0.1626], ["Y", 0.9738, 0.6295, 0.6186], ["Y", 0.2129, 0.8032, 0.782], ["Lu", 0.4434, 0.4141, 0.46], ["O", 0.719, 0.9547, 0.7848], ["Y", 0.4986, 0.9652, 0.1797], ["O", 0.3348, 0.5013, 0.5971], ["O", 0.2065, 0.1901, 0.9291], ["Y", 0.2306, 0.37, 0.9507]]}, "structure_after_r2scan": {"lattice_angstrom": [[11.164, 0.015, 0.019], [0.015, 11.407, 0.162], [0.019, 0.162, 11.632]], "sites_fractional": [["O", 0.9145, 0.7308, 0.4554], ["Lu", 0.0381, 0.0919, 0.2327], ["Lu", 0.3669, 0.2241, 0.2405], ["Lu", 0.7657, 0.1213, 0.8352], ["O", 0.3461, 0.568, 0.3529], ["O", 0.9408, 0.0349, 0.8821], ["O", 0.2228, 0.9662, 0.5051], ["Lu", 0.6607, 0.8872, 0.6128], ["Lu", 0.99, 0.6472, 0.9743], ["Y", 0.9366, 0.3966, 0.8239], ["O", 0.256, 0.6196, 0.1151], ["O", 0.1314, 0.7414, 0.6153], ["Lu", 0.0603, 0.8744, 0.4873], ["Y", 0.6013, 0.1549, 0.443], ["O", 0.8486, 0.4855, 0.5825], ["O", 0.6236, 0.7969, 0.4487], ["O", 0.059, 0.7993, 0.8752], ["O", 0.2212, 0.9874, 0.8143], ["Lu", 0.9716, 0.9172, 0.0335], ["O", 0.3968, 0.8477, 0.2878], ["Y", 0.9165, 0.4165, 0.1418], ["Lu", 0.7128, 0.7226, 0.0864], ["O", 0.1374, 0.9772, 0.1022], ["O", 0.4271, 0.4356, 0.9443], ["O", 0.871, 0.2339, 0.7224], ["Y", 0.9012, 0.1249, 0.5456], ["O", 0.5614, 0.7779, 0.7314], ["Y", 0.697, 0.3593, 0.6484], ["O", 0.0331, 0.7566, 0.1228], ["Lu", 0.5572, 0.8788, 0.8879], ["O", 0.6493, 0.049, 0.2786], ["O", 0.6376, 0.8943, 0.0537], ["Y", 0.7545, 0.1663, 0.1633], ["O", 0.5179, 0.0192, 0.59], ["O", 0.4585, 0.0343, 0.8582], ["O", 0.7471, 0.0176, 0.5], ["O", 0.5339, 0.317, 0.3112], ["Lu", 0.2299, 0.6405, 0.4814], ["O", 0.0376, 0.4898, 0.2718], ["O", 0.4198, 0.113, 0.1071], ["O", 0.7101, 0.1778, 0.9905], ["Y", 0.6071, 0.3409, 0.9463], ["Y", 0.1925, 0.3705, 0.6045], ["O", 0.27, 0.3512, 0.1358], ["Y", 0.9374, 0.396, 0.4347], ["O", 0.5966, 0.6745, 0.9397], ["Lu", 0.9491, 0.6694, 0.2753], ["O", 0.9934, 0.9777, 0.644], ["O", 0.6089, 0.2371, 0.7831], ["Lu", 0.9025, 0.8767, 0.781], ["O", 0.8377, 0.7717, 0.9394], ["O", 0.7395, 0.4343, 0.8431], ["Y", 0.4012, 0.9225, 0.4661], ["O", 0.7774, 0.2687, 0.4841], ["O", 0.2008, 0.1436, 0.2863], ["O", 0.8112, 0.5136, 0.3341], ["O", 0.3776, 0.856, 0.0368], ["O", 0.9674, 0.0082, 0.3876], ["O", 0.4146, 0.1039, 0.39], ["Lu", 0.4553, 0.1458, 0.7069], ["O", 0.0855, 0.5107, 0.519], ["O", 0.5592, 0.6207, 0.1783], ["O", 0.9232, 0.2433, 0.23], ["O", 0.8582, 0.5925, 0.102], ["O", 0.6238, 0.5479, 0.6556], ["Lu", 0.4904, 0.6897, 0.341], ["Y", 0.1097, 0.1309, 0.7767], ["Y", 0.4168, 0.6232, 0.0021], ["Y", 0.2231, 0.8023, 0.1735], ["O", 0.8089, 0.7511, 0.6642], ["Lu", 0.6444, 0.465, 0.2543], ["Y", 0.4486, 0.6316, 0.6811], ["O", 0.2735, 0.1932, 0.6492], ["Lu", 0.7889, 0.9269, 0.3366], ["O", 0.1181, 0.3519, 0.7749], ["Lu", 0.3024, 0.0336, 0.9775], ["O", 0.9344, 0.584, 0.8035], ["O", 0.7185, 0.3648, 0.1188], ["Lu", 0.2239, 0.4822, 0.2439], ["Y", 0.7338, 0.6297, 0.4878], ["O", 0.0314, 0.4411, 0.9882], ["Lu", 0.2281, 0.1507, 0.4631], ["O", 0.1376, 0.7523, 0.3499], ["O", 0.3361, 0.6749, 0.8322], ["O", 0.0565, 0.2452, 0.5136], ["O", 0.2813, 0.3353, 0.4048], ["O", 0.7841, 0.7683, 0.2513], ["O", 0.5292, 0.2834, 0.5685], ["Y", 0.7227, 0.6317, 0.8021], ["O", 0.5815, 0.54, 0.4161], ["O", 0.3869, 0.7357, 0.5287], ["O", 0.875, 0.0068, 0.1644], ["Y", 0.9721, 0.6301, 0.6231], ["Y", 0.2139, 0.8115, 0.7716], ["Lu", 0.443, 0.4132, 0.458], ["O", 0.7179, 0.9544, 0.7814], ["Y", 0.5061, 0.9581, 0.168], ["O", 0.3353, 0.4997, 0.5934], ["O", 0.2027, 0.1894, 0.9312], ["Y", 0.23, 0.3685, 0.9545]]}, "run_times": ["r²SCAN and HSE06 on the channel's crystal in our DFT code (8 atoms): 8 s on 16 vCPUs (Intel Xeon).", "melt, quench and vibrations of the glass with PET-MAD, 6 runs (100 atoms): 643 to 2,662 s each on 4 vCPUs (AMD EPYC, Intel Xeon).", "r²SCAN relaxation of the glass in our DFT code, 6 runs (100 atoms): 148 to 822 s each on 16 vCPUs (AMD EPYC, Intel Xeon).", "levels of the glass in our DFT code, once with HSE06 and twice with dielectric-dependent PBE0, 6 runs (100 atoms): 433 to 948 s each on 16 vCPUs (AMD EPYC, Intel Xeon).", "melt and quench of the insulator on the channel with PET-MAD, 10 runs (270 atoms): 954 to 1,884 s each on 16 vCPUs (AMD EPYC).", "r²SCAN relaxation of the stack in our DFT code, 10 runs (366 atoms): 256 to 1,182 s each on 16 vCPUs (AMD EPYC, Intel Xeon)."]}